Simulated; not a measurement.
{"formula": "LiCoAlF6", "space_group": "P4_2nm", "property": "Bader charges", "method": {"name": "r²SCAN+U (U = 2.3 eV on Co), with Bader's analysis of the density", "program": "our DFT code", "known_error": "In our tests on over 100 crystals, our DFT code's and VASP's mean charges of an element differed by 0.01 e in the median, and by about 0.3 e at most, in perchlorates, where our DFT code's match a calculation with all the electrons."}, "notes": ["A Bader charge is not an oxidation state: in a salt it's usually smaller, and in an alloy it also counts how the atoms share the space.", "Our own script averages the atoms' charges, and gives any maximum of the density on a bond between two like atoms of a non-metal or metalloid to those atoms.", "The remaining notes are on the crystal's structure and ground state.", "In our tests on five chlorides and bromides, the gap in r²SCAN with a U was up to 1.5 eV too narrow. We have tested no fluoride, whose gap may be several eV too narrow.", "r²SCAN+U can choose the wrong magnetic order, or give one to a crystal that really has none."], "caution": "The crystal's structure or ground state is in some doubt; see the notes after the results.", "structure": {"cell": {"a": 4.562, "c": 8.894}, "sites": [["Li", "2a", 0, 0, 0], ["Co", "2a", 0, 0, 0.3288], ["Al", "2a", 0, 0, 0.6647], ["F", "4c", 0.1905, 0.1905, 0.5146], ["F", "4c", 0.1877, 0.1877, 0.8169], ["F", "4c", 0.2185, 0.2185, 0.1626]], "relaxed_in": "r²SCAN+U (U = 2.3 eV on Co)", "starting_structure": "a guess, made by putting other elements into a known structure and scaling its cell"}, "values": {"mean_charges_e": {"Li": 0.92, "Co": 1.57, "Al": 2.64, "F": -0.86}, "mean_basin_volumes_Å3": {"Li": 2.9, "Co": 9.1, "Al": 3.0, "F": 12.9}}, "ground_state": {"method": "r²SCAN+U", "program": "our DFT code", "energy_above_hull_meV_per_atom": 0, "magnetic_order": "antiferromagnetic", "kind_of_order_is_decided_in_this_method": false}, "notes_on_the_results": {"notes": ["The remaining notes are on the crystal's structure and ground state.", "The magnetic order is undecided, since the lowest states are too close to rank with confidence."]}, "run_times": {"this_property": ["Our DFT code, r²SCAN+U single point with Bader charges (36 atoms, 96 k-points, spin-polarised): 52 s on 16 vCPUs (AMD EPYC)."]}}